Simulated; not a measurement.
{"formula": "C16H14OS", "space_group": "Pc", "property": "Bader charges", "method": {"name": "r²SCAN+rVV10, with Bader's analysis of the density", "program": "our DFT code", "known_error": "In our tests on over 100 crystals, our DFT code's and VASP's mean charges of an element differed by 0.01 e in the median, and by about 0.3 e at most, in perchlorates, where our DFT code's match a calculation with all the electrons."}, "notes": ["Sites are numbered by element in the order of the structure's list, and are given only where an element's atoms differ by 0.05 e or more.", "A Bader charge is not an oxidation state: in a salt it's usually smaller, and in an alloy it also counts how the atoms share the space.", "Our own script averages the atoms' charges, and gives any maximum of the density on a bond between two like atoms of a non-metal or metalloid to those atoms.", "The remaining notes are on the crystal's structure and ground state.", "In a crystal of molecules, the gap in r²SCAN+rVV10 was typically 35 to 45% narrower than by G₀W₀ in our tests."], "values": {"mean_charges_e": {"C": 0.01, "H": 0.06, "O": -1.17, "S": 0.21}, "charges_of_unlike_sites_e": {"C1": -0.01, "C2": 0.48, "C3": -0.04, "C4": -0.23, "C5": -0.01, "C6": 0.45, "C7": 0.02, "C8": 0.02, "C9": -0.27, "C10": -0.01, "C11": -0.05, "C12": -0.05, "C13": -0.05, "C14": -0.04, "C15": -0.02, "C16": -0.04, "H1": 0.07, "H2": 0.07, "H3": 0.05, "H4": 0.04, "H5": 0.05, "H6": 0.05, "H7": 0.04, "H8": 0.1, "H9": 0.04, "H10": 0.04, "H11": 0.05, "H12": 0.05, "H13": 0.07, "H14": 0.06}, "mean_basin_volumes_Å3": {"C": 10.5, "H": 6.6, "O": 14.6, "S": 26.4}}, "structure": {"cell": {"a": 7.876, "b": 10.598, "c": 7.823, "beta": 111.31}, "sites": [["C", "2a", 0, 0.0202, 0], ["C", "2a", 0.05, 0.3766, 0.6066], ["C", "2a", 0.0631, 0.2544, 0.1853], ["C", "2a", 0.1766, 0.0665, 0.0853], ["C", "2a", 0.2107, 0.1827, 0.1805], ["C", "2a", 0.3399, 0.3294, 0.8329], ["C", "2a", 0.4011, 0.2131, 0.2578], ["C", "2a", 0.4672, 0.3316, 0.3667], ["C", "2a", 0.5043, 0.1231, 0.2184], ["C", "2a", 0.6705, 0.347, 0.4486], ["C", "2a", 0.7593, 0.4402, 0.386], ["C", "2a", 0.776, 0.2698, 0.5918], ["C", "2a", 0.8566, 0.0925, 0.0092], ["C", "2a", 0.8879, 0.2094, 0.0993], ["C", "2a", 0.9464, 0.4557, 0.4647], ["C", "2a", 0.9645, 0.2828, 0.6712], ["H", "2a", 0.0408, 0.2206, 0.7822], ["H", "2a", 0.0863, 0.3449, 0.2542], ["H", "2a", 0.3338, 0.2278, 0.8065], ["H", "2a", 0.2946, 0.3487, 0.9468], ["H", "2a", 0.4062, 0.4126, 0.2787], ["H", "2a", 0.4099, 0.3341, 0.4755], ["H", "2a", 0.4795, 0.3622, 0.8679], ["H", "2a", 0.6508, 0.1222, 0.2589], ["H", "2a", 0.6816, 0.5021, 0.2742], ["H", "2a", 0.7105, 0.1971, 0.644], ["H", "2a", 0.7178, 0.0586, 0.9448], ["H", "2a", 0.7738, 0.2656, 0.102], ["H", "2a", 0.9762, 0.0694, 0.4283], ["H", "2a", 1.0138, 0.4706, 0.9172], ["O", "2a", 0.2332, 0.3983, 0.6737], ["S", "2a", 0.3787, -0.001, 0.0897]], "relaxed_in": "r²SCAN+rVV10", "starting_structure": "a measured one from the Crystallography Open Database"}, "ground_state": {"method": "r²SCAN+rVV10", "program": "our DFT code", "energy_above_hull_meV_per_atom": 166, "magnetic_order": "none"}, "notes_on_the_results": {"notes": ["The remaining notes are on the crystal's structure and ground state.", "Its volume ends 7% smaller than in the measured structure from which it began. The calculation leaves out thermal and zero-point expansion."]}, "run_times": {"this_property": ["Our DFT code, r²SCAN+rVV10 single point with Bader charges (64 atoms, 60 k-points): 34 s on 16 vCPUs (AMD EPYC)."]}}